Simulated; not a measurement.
{"formula": "BiSe2", "space_group": "C2/m", "property": "electronic permittivity and Born charges", "method": {"name": "HSE06 perturbation theory, with the ions held, on the structure from r²SCAN+rVV10", "program": "dft", "known_error": "In our tests of HSE06 on 19 crystals without moments, the electronic permittivity was typically 2% from the measured one, and at worst 35% too low."}, "notes": ["The indices and the reflectance, at normal incidence, hold well below the gap and above the vibrations, and the polarisability is by Clausius and Mossotti's relation. A single permittivity is a mean over directions, and the single index and the reflectance follow from the mean electronic permittivity. The principal indices are listed lowest first, and the birefringence is their spread.", "Tensors have x along a and y in the plane of a and b, and a Born tensor is that of the atom at its site's listed position, with a row for each direction of the field. An element's sites are numbered in the structure's order.", "The structure's stability wasn't tested in HSE06.", "The remaining notes are on the crystal's structure and ground state.", "A crystal with this formula and space group has been made, but this one began from another, predicted structure, and needn't have the same arrangement of atoms.", "The ground state's two gaps alone don't show whether spin–orbit coupling has inverted the bands.", "Without spin–orbit coupling, the gap in r²SCAN+rVV10 of a compound of Pb, Bi or Po can be far wider than the real one, as it is in PbTe and Bi₂Te₃.", "With spin–orbit coupling a gap in r²SCAN+rVV10 is usually too narrow, unless the bands are inverted, so it needn't be nearer the real one than the gap without."], "caution": "Some of these results are doubtful; see the notes after them.", "structure": {"cell": {"a": 9.819, "b": 4.335, "c": 8.095, "beta": 94.78}, "sites": [["Bi", "4i", 0.1917, 0, 0.2197], ["Se", "4i", 0.1305, 0, 0.8544], ["Se", "4i", 0.3869, 0, 0.5338]], "relaxed_in": "r²SCAN+rVV10", "starting_structure": "a calculated one from the Alexandria database"}, "values": {"electronic_permittivity": 14.6, "refractive_index": 3.82, "principal_refractive_indices": [3.609, 3.696, 4.141], "birefringence": 0.532, "reflectance_below_the_gap": 0.343, "electronic_polarisability_Å3_per_formula_unit": 16.8, "electronic_permittivity_tensor": [[14.7, 0, -1.6], [0, 13.0, 0], [-1.6, 0, 16.1]], "born_charges_e": [{"site": "Bi", "mean": 5.72, "tensor": [[4.7, 0, -0.5], [0, 5.36, 0], [-0.76, 0, 7.11]]}, {"site": "Se1", "mean": -3.47, "tensor": [[-3.51, 0, 0.32], [0, -3.39, 0], [0.95, 0, -3.5]]}, {"site": "Se2", "mean": -2.26, "tensor": [[-1.2, 0, 0.18], [0, -1.97, 0], [-0.19, 0, -3.61]]}]}, "ground_state": {"method": "r²SCAN+rVV10", "program": "dft", "energy_above_hull_meV_per_atom": 76, "magnetic_order": "none"}, "notes_on_the_results": {"notes": ["Those differ slightly, which adds to the error of any difference between the runs, and can by itself fail a check.", "The field's first k-mesh was too coarse, so HSE06's response is from a finer one.", "Where the gap without exact exchange is narrow or closed, as it is here, HSE06's electronic permittivity can be far off. In our test on PbS, as HSE06 relaxed it, it was 24% too low.", "Spin–orbit coupling may invert the bands, and these values, which leave it out, could then be far off.", "The remaining notes are on the crystal's structure and ground state.", "Another structure of this formula, one from the Materials Project in space group C2/m too but with its atoms arranged differently, lies 61 meV per atom below the crystal."]}, "run_times": {"this_property": ["HSE06 single point (6 atoms, 60 k-points): 11 s on 16 vCPUs (AMD EPYC).", "HSE06 DFPT permittivity and Born charges with their ground state (6 atoms, 60 k-points): 7.5 min on 16 vCPUs (AMD EPYC).", "r²SCAN DFPT permittivity and Born charges with their ground state (6 atoms, 60 k-points): 49 s on 16 vCPUs (Intel Xeon).", "r²SCAN DFPT permittivity and Born charges with their ground state (6 atoms, 240 k-points, further k-points of its own for the field's response): 63 s on 16 vCPUs (AMD EPYC).", "HSE06 DFPT permittivity and Born charges with their ground state (6 atoms, 225 k-points, further k-points of its own for the field's response): 5.3 min on 32 vCPUs (AMD EPYC).", "Together these used 5.4 vCPU-hours."]}}